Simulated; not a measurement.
{"formula": "La6Ru3Ag", "space_group": "P2_1/m", "property": "Mössbauer parameters", "of": {"nucleus": "99Ru"}, "method": {"name": "r²SCAN", "program": "dft", "known_error": "In our tests its isomer shifts missed 11 measured ones by 0.06 mm/s on average, of a range of 1.9."}, "notes": ["The parameters are for atoms at rest. Velocities are for the γ ray of 89.4 keV. The coupling is eQVzz, for the excited level's tabulated quadrupole moment Q of +231 mb (Stone, IAEA, INDC(NDS)-0833, 2021). A site's number counts its element's sites in the structure's order.", "The isomer shift is against Ru metal, from the density at the nucleus by a straight line that is fitted to the measured shifts of 11 sites. Four of those are complex ions, which we calculated in salts of our own choice. We haven't compared this nucleus's calculated couplings with measured ones."], "structure": {"cell": {"a": 12.098, "b": 4.236, "c": 12.08, "beta": 109.35}, "sites": [["La", "2e", 0.047, 0.25, 0.401], ["La", "2e", 0.1085, 0.25, 0.945], ["La", "2e", 0.3694, 0.25, 0.5462], ["La", "2e", 0.5688, 0.25, 0.9112], ["La", "2e", 0.7354, 0.25, 0.2377], ["La", "2e", 0.7934, 0.25, 0.7405], ["Ru", "2e", 0.0367, 0.25, 0.1758], ["Ru", "2e", 0.3417, 0.25, 0.9041], ["Ru", "2e", 0.7899, 0.25, 0.4913], ["Ag", "2e", 0.4312, 0.25, 0.2972]], "relaxed_in": "r²SCAN", "starting_structure": "a calculated one from the Alexandria database"}, "values": {"sites": {"Ru1": {"isomer_shift_mm_per_s": 0.34, "quadrupole_coupling_mm_per_s": -0.51, "Vzz_1e21_V_per_m2": -6.6, "asymmetry": 0.25, "Vzz_axis": "at 63° to its shortest bond (to La)"}, "Ru2": {"isomer_shift_mm_per_s": 0.31, "quadrupole_coupling_mm_per_s": -0.43, "Vzz_1e21_V_per_m2": -5.54, "asymmetry": 0.04, "Vzz_axis": "along c"}, "Ru3": {"isomer_shift_mm_per_s": 0.33, "quadrupole_coupling_mm_per_s": -0.5, "Vzz_1e21_V_per_m2": -6.4, "asymmetry": 0.22, "Vzz_axis": "at 62° to its shortest bond (to La)"}}, "mean_isomer_shift_mm_per_s": 0.33}, "ground_state": {"method": "r²SCAN", "program": "dft", "energy_above_hull_meV_per_atom": 41, "magnetic_order": "none"}, "notes_on_the_results": {"notes": ["By Löwdin's projections, Ru1's d orbitals hold 7.61 electrons, and dxy + dx²−y² − (dxz + dyz)/2 − dz² is −0.02, with z along the axis of Vzz; Ru2's d orbitals hold 7.60 electrons, and dxy + dx²−y² − (dxz + dyz)/2 − dz² is −0.03, with z along the axis of Vzz; Ru3's d orbitals hold 7.58 electrons, and dxy + dx²−y² − (dxz + dyz)/2 − dz² is −0.02, with z along the axis of Vzz. These counts move charge from anions to cations, so they compare only between sites with like neighbours, and to about 0.03 electron. A positive imbalance makes Vzz more positive, but uneven p orbitals, which aren't counted, often outweigh it."]}, "run_times": {"this_property": ["r²SCAN single point with electric field gradients, 2 runs (20 atoms): 45 s (144 k-points) and 1.9 min (360 k-points) on 16 vCPUs (Intel Xeon).", "r²SCAN single point (20 atoms, 144 k-points): 52 s on 16 vCPUs (AMD EPYC).", "Together these used 56 vCPU-minutes."]}}